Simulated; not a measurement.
{"material": "amorphous Sr₀.₉Si₀.₁O₁.₁ on GaN", "family": "amorphous insulators on GaN and silicon carbide", "design": {"channel": "GaN", "host": "Sr", "guest": "Si", "share": 0.1, "nitrogen": 0}, "what": "one periodic stack of amorphous Sr₀.₉Si₀.₁O₁.₁ and GaN(0001), with two interfaces", "formula": "Ga120Sr46H18N120O65Si5", "method": "Quenched from the melt with the learned potential PET-MAD, and partly relaxed in r²SCAN with the channel's inner planes held. The barriers use this stack's line-up, HSE06 edges for the channel, and dielectric-dependent PBE0 edges for the vibrating glass. The channel is two mirrored halves, whose backs are capped with hydrogen and face each other across a gap.", "check_against_measurements": {"summary": "Barriers for holes were compared with 18 photoemission values from three groups, mostly of simple oxides on GaN. A change of insulator within one group's values was 0.63 eV off, against 1.03 eV for predicting no change, but among the metal oxides alone it was hardly better than predicting no change. Barriers for electrons failed the same check (1.6 eV off, no better than no change), and oxynitrides, the interface's own dipole and the other properties are unchecked.", "properties": {"barrier for holes": {"bar": "missed, with an error in a change of 0.63 eV, where 0.5 was allowed and predicting no change gives 1.03", "least_change_taken_as_resolved": "0.65 eV"}}, "failed": {"barrier for electrons": "an error in a change of 1.63 eV, against a bar of 0.50 and 1.60 for predicting no change"}}, "known_limit": "Against 12 measured cases on GaN and SiC, ten of this method's conduction edges were within about 0.8 eV, as often high as low. MgO's was about 3 eV too low, and that of an oxide of Al and Ti 1.5 eV too high. So a change in the barrier for electrons between insulators was no better than predicting none.", "caveats": ["By our own rule, a cell is partly crystallised if its cations' strongest Bragg peak is over half a perfect crystal's. Glassy ones have 0.15 to 0.4 of it, and some lie between.", "The hybrid's gaps of these glasses can miss those of real films by about 2 eV either way. Silica's is 9.9 eV against a measured 8.9 (Afanas'ev and Stesmans, 2000), and MgO's barriers on GaN are 2.3 eV for holes and 0.1 for electrons, against a measured 1.2 and 2.8 (Supardan and colleagues, 2019)."], "quench_ps": 13.8, "partly_crystallised": false, "strongest_bragg_peak_of_the_cations": 0.176, "barriers_ev": {"electrons": 2.503, "holes": -0.939}, "r2scan_gap_at_one_k_point_ev": 0.094, "largest_force_left_ev_angstrom": 0.114, "structure_from_learned_potential": {"lattice_angstrom": [[9.567, 5.524, 0.0], [-9.567, 5.524, 0.0], [0.0, 0.0, 51.937]], "sites_fractional": [["Ga", 0.9997, 0.4989, 0.5262], ["Ga", 0.1565, 0.8294, 0.5406], ["Ga", 0.994, 0.9952, 0.5442], ["Ga", 0.1607, 0.3272, 0.5432], ["Ga", 0.3268, 0.6575, 0.5426], ["Ga", 0.3495, 0.167, 0.5417], ["Ga", 0.504, 0.5017, 0.5434], ["Ga", 0.6649, 0.8532, 0.5424], ["Ga", 0.4928, 0.9944, 0.5303], ["Ga", 0.6819, 0.3276, 0.5405], ["Ga", 0.8342, 0.6635, 0.5428], ["Ga", 0.827, 0.1822, 0.5385], ["N", 0.1679, 0.6676, 0.5267], ["N", 0.325, 0.9935, 0.5265], ["N", 0.1716, 0.1629, 0.5314], ["N", 0.3314, 0.4934, 0.5297], ["N", 0.4906, 0.8249, 0.5274], ["N", 0.5136, 0.3384, 0.5297], ["N", 0.6684, 0.6771, 0.531], ["N", 0.8366, 0.0138, 0.5294], ["N", 0.6571, 0.1596, 0.5242], ["N", 0.8314, 0.4996, 0.5261], ["N", 0.9928, 0.8322, 0.5283], ["N", 0.0019, 0.3318, 0.5257], ["Ga", 0.1726, 0.6724, 0.4889], ["Ga", 0.3296, 1.0, 0.4889], ["Ga", 0.1668, 0.1652, 0.4921], ["Ga", 0.3331, 0.4983, 0.4916], ["Ga", 0.4997, 0.8291, 0.4893], ["Ga", 0.5014, 0.3345, 0.4913], ["Ga", 0.6666, 0.668, 0.4921], ["Ga", 0.8344, 0.0008, 0.4912], ["Ga", 0.6675, 0.168, 0.4876], ["Ga", 0.8282, 0.5007, 0.4885], ["Ga", 0.9981, 0.8333, 0.4909], ["Ga", 0.0012, 0.3286, 0.4882], ["N", 0.0, 0.5, 0.4779], ["N", 0.1667, 0.8333, 0.4779], ["N", 0.0, 0.0, 0.4779], ["N", 0.1667, 0.3333, 0.4779], ["N", 0.3333, 0.6667, 0.4779], ["N", 0.3333, 0.1667, 0.4779], ["N", 0.5, 0.5, 0.4779], ["N", 0.6667, 0.8333, 0.4779], ["N", 0.5, 0.0, 0.4779], ["N", 0.6667, 0.3333, 0.4779], ["N", 0.8333, 0.6667, 0.4779], ["N", 0.8333, 0.1667, 0.4779], ["Ga", 0.0, 0.5, 0.4402], ["Ga", 0.1667, 0.8333, 0.4402], ["Ga", 0.0, 0.0, 0.4402], ["Ga", 0.1667, 0.3333, 0.4402], ["Ga", 0.3333, 0.6667, 0.4402], ["Ga", 0.3333, 0.1667, 0.4402], ["Ga", 0.5, 0.5, 0.4402], ["Ga", 0.6667, 0.8333, 0.4402], ["Ga", 0.5, 0.0, 0.4402], ["Ga", 0.6667, 0.3333, 0.4402], ["Ga", 0.8333, 0.6667, 0.4402], ["Ga", 0.8333, 0.1667, 0.4402], ["N", 0.1667, 0.6667, 0.4279], ["N", 0.3333, 1.0, 0.4279], ["N", 0.1667, 0.1667, 0.4279], ["N", 0.3333, 0.5, 0.4279], ["N", 0.5, 0.8333, 0.4279], ["N", 0.5, 0.3333, 0.4279], ["N", 0.6667, 0.6667, 0.4279], ["N", 0.8333, 1.0, 0.4279], ["N", 0.6667, 0.1667, 0.4279], ["N", 0.8333, 0.5, 0.4279], ["N", 0.0, 0.8333, 0.4279], ["N", 1.0, 0.3333, 0.4279], ["Ga", 0.1667, 0.6667, 0.3902], ["Ga", 0.3333, 1.0, 0.3902], ["Ga", 0.1667, 0.1667, 0.3902], ["Ga", 0.3333, 0.5, 0.3902], ["Ga", 0.5, 0.8333, 0.3902], ["Ga", 0.5, 0.3333, 0.3902], ["Ga", 0.6667, 0.6667, 0.3902], ["Ga", 0.8333, 1.0, 0.3902], ["Ga", 0.6667, 0.1667, 0.3902], ["Ga", 0.8333, 0.5, 0.3902], ["Ga", 0.0, 0.8333, 0.3902], ["Ga", 1.0, 0.3333, 0.3902], ["N", 0.0, 0.5, 0.3779], ["N", 0.1667, 0.8333, 0.3779], ["N", 0.0, 0.0, 0.3779], ["N", 0.1667, 0.3333, 0.3779], ["N", 0.3333, 0.6667, 0.3779], ["N", 0.3333, 0.1667, 0.3779], ["N", 0.5, 0.5, 0.3779], ["N", 0.6667, 0.8333, 0.3779], ["N", 0.5, 0.0, 0.3779], ["N", 0.6667, 0.3333, 0.3779], ["N", 0.8333, 0.6667, 0.3779], ["N", 0.8333, 0.1667, 0.3779], ["Ga", 0.0, 0.5, 0.3402], ["Ga", 0.1667, 0.8333, 0.3402], ["Ga", 0.0, 0.0, 0.3402], ["Ga", 0.1667, 0.3333, 0.3402], ["Ga", 0.3333, 0.6667, 0.3402], ["Ga", 0.3333, 0.1667, 0.3402], ["Ga", 0.5, 0.5, 0.3402], ["Ga", 0.6667, 0.8333, 0.3402], ["Ga", 0.5, 0.0, 0.3402], ["Ga", 0.6667, 0.3333, 0.3402], ["Ga", 0.8333, 0.6667, 0.3402], ["Ga", 0.8333, 0.1667, 0.3402], ["N", 0.1667, 0.6667, 0.3279], ["N", 0.3333, 1.0, 0.3279], ["N", 0.1667, 0.1667, 0.3279], ["N", 0.3333, 0.5, 0.3279], ["N", 0.5, 0.8333, 0.3279], ["N", 0.5, 0.3333, 0.3279], ["N", 0.6667, 0.6667, 0.3279], ["N", 0.8333, 1.0, 0.3279], ["N", 0.6667, 0.1667, 0.3279], ["N", 0.8333, 0.5, 0.3279], ["N", 0.0, 0.8333, 0.3279], ["N", 1.0, 0.3333, 0.3279], ["H", 0.3333, 1.0, 0.3082], ["H", 0.1667, 0.1667, 0.3082], ["H", 0.3333, 0.5, 0.3082], ["H", 0.5, 0.8333, 0.3082], ["H", 0.6667, 0.6667, 0.3082], ["H", 0.6667, 0.1667, 0.3082], ["H", 0.8333, 0.5, 0.3082], ["H", 0.0, 0.8333, 0.3082], ["H", 1.0, 0.3333, 0.3082], ["Ga", 0.0187, 0.5092, 0.0008], ["Ga", 0.1655, 0.8409, 0.0083], ["Ga", 0.0069, 0.0069, 0.9952], ["Ga", 0.1675, 0.3322, 0.007], ["Ga", 0.3092, 0.6527, 0.0021], ["Ga", 0.3464, 0.1744, 0.9972], ["Ga", 0.4964, 0.503, 0.9982], ["Ga", 0.6673, 0.8329, 0.9982], ["Ga", 0.488, 0.9842, 0.9982], ["Ga", 0.6811, 0.3306, 0.9979], ["Ga", 0.8321, 0.6632, 0.9971], ["Ga", 0.8284, 0.1612, 0.0063], ["N", 0.1646, 0.6765, 0.0166], ["N", 0.3355, 0.0059, 0.0128], ["N", 0.173, 0.1674, 0.0114], ["N", 0.3302, 0.4993, 0.0141], ["N", 0.4901, 0.8192, 0.0114], ["N", 0.5126, 0.34, 0.0105], ["N", 0.6672, 0.6662, 0.0113], ["N", 0.8391, 0.9997, 0.0118], ["N", 0.658, 0.1543, 0.0122], ["N", 0.8447, 0.5016, 0.0113], ["N", 0.9956, 0.8373, 0.0111], ["N", 0.9978, 0.331, 0.0126], ["Ga", 0.1669, 0.6669, 0.0529], ["Ga", 0.3363, 0.0033, 0.0507], ["Ga", 0.1675, 0.1637, 0.0499], ["Ga", 0.3359, 0.5018, 0.0514], ["Ga", 0.4996, 0.832, 0.0493], ["Ga", 0.5022, 0.335, 0.0486], ["Ga", 0.6666, 0.6663, 0.0489], ["Ga", 0.834, 0.9974, 0.05], ["Ga", 0.6634, 0.1656, 0.0503], ["Ga", 0.8341, 0.5008, 0.0491], ["Ga", 0.9959, 0.833, 0.05], ["Ga", 0.9994, 0.3341, 0.0517], ["N", 0.0, 0.5, 0.0623], ["N", 0.1667, 0.8333, 0.0623], ["N", 0.0, 0.0, 0.0623], ["N", 0.1667, 0.3333, 0.0623], ["N", 0.3333, 0.6667, 0.0623], ["N", 0.3333, 0.1667, 0.0623], ["N", 0.5, 0.5, 0.0623], ["N", 0.6667, 0.8333, 0.0623], ["N", 0.5, 0.0, 0.0623], ["N", 0.6667, 0.3333, 0.0623], ["N", 0.8333, 0.6667, 0.0623], ["N", 0.8333, 0.1667, 0.0623], ["Ga", 0.0, 0.5, 0.1], ["Ga", 0.1667, 0.8333, 0.1], ["Ga", 0.0, 0.0, 0.1], ["Ga", 0.1667, 0.3333, 0.1], ["Ga", 0.3333, 0.6667, 0.1], ["Ga", 0.3333, 0.1667, 0.1], ["Ga", 0.5, 0.5, 0.1], ["Ga", 0.6667, 0.8333, 0.1], ["Ga", 0.5, 0.0, 0.1], ["Ga", 0.6667, 0.3333, 0.1], ["Ga", 0.8333, 0.6667, 0.1], ["Ga", 0.8333, 0.1667, 0.1], ["N", 0.1667, 0.6667, 0.1123], ["N", 0.3333, 1.0, 0.1123], ["N", 0.1667, 0.1667, 0.1123], ["N", 0.3333, 0.5, 0.1123], ["N", 0.5, 0.8333, 0.1123], ["N", 0.5, 0.3333, 0.1123], ["N", 0.6667, 0.6667, 0.1123], ["N", 0.8333, 1.0, 0.1123], ["N", 0.6667, 0.1667, 0.1123], ["N", 0.8333, 0.5, 0.1123], ["N", 0.0, 0.8333, 0.1123], ["N", 1.0, 0.3333, 0.1123], ["Ga", 0.1667, 0.6667, 0.15], ["Ga", 0.3333, 1.0, 0.15], ["Ga", 0.1667, 0.1667, 0.15], ["Ga", 0.3333, 0.5, 0.15], ["Ga", 0.5, 0.8333, 0.15], ["Ga", 0.5, 0.3333, 0.15], ["Ga", 0.6667, 0.6667, 0.15], ["Ga", 0.8333, 1.0, 0.15], ["Ga", 0.6667, 0.1667, 0.15], ["Ga", 0.8333, 0.5, 0.15], ["Ga", 0.0, 0.8333, 0.15], ["Ga", 1.0, 0.3333, 0.15], ["N", 0.0, 0.5, 0.1623], ["N", 0.1667, 0.8333, 0.1623], ["N", 0.0, 0.0, 0.1623], ["N", 0.1667, 0.3333, 0.1623], ["N", 0.3333, 0.6667, 0.1623], ["N", 0.3333, 0.1667, 0.1623], ["N", 0.5, 0.5, 0.1623], ["N", 0.6667, 0.8333, 0.1623], ["N", 0.5, 0.0, 0.1623], ["N", 0.6667, 0.3333, 0.1623], ["N", 0.8333, 0.6667, 0.1623], ["N", 0.8333, 0.1667, 0.1623], ["Ga", 0.0, 0.5, 0.2], ["Ga", 0.1667, 0.8333, 0.2], ["Ga", 0.0, 0.0, 0.2], ["Ga", 0.1667, 0.3333, 0.2], ["Ga", 0.3333, 0.6667, 0.2], ["Ga", 0.3333, 0.1667, 0.2], ["Ga", 0.5, 0.5, 0.2], ["Ga", 0.6667, 0.8333, 0.2], ["Ga", 0.5, 0.0, 0.2], ["Ga", 0.6667, 0.3333, 0.2], ["Ga", 0.8333, 0.6667, 0.2], ["Ga", 0.8333, 0.1667, 0.2], ["N", 0.1667, 0.6667, 0.2123], ["N", 0.3333, 1.0, 0.2123], ["N", 0.1667, 0.1667, 0.2123], ["N", 0.3333, 0.5, 0.2123], ["N", 0.5, 0.8333, 0.2123], ["N", 0.5, 0.3333, 0.2123], ["N", 0.6667, 0.6667, 0.2123], ["N", 0.8333, 1.0, 0.2123], ["N", 0.6667, 0.1667, 0.2123], ["N", 0.8333, 0.5, 0.2123], ["N", 0.0, 0.8333, 0.2123], ["N", 1.0, 0.3333, 0.2123], ["H", 0.3333, 1.0, 0.232], ["H", 0.1667, 0.1667, 0.232], ["H", 0.3333, 0.5, 0.232], ["H", 0.5, 0.8333, 0.232], ["H", 0.6667, 0.6667, 0.232], ["H", 0.6667, 0.1667, 0.232], ["H", 0.8333, 0.5, 0.232], ["H", 0.0, 0.8333, 0.232], ["H", 1.0, 0.3333, 0.232], ["Sr", 0.4169, 0.6719, 0.828], ["O", 0.9473, 0.6313, 0.8652], ["O", 0.5348, 0.1223, 0.7457], ["Sr", 0.3416, 0.6951, 0.7664], ["Si", 0.4771, 0.8154, 0.8952], ["Sr", 0.5947, 0.621, 0.8846], ["O", 0.3208, 0.4961, 0.7898], ["O", 0.8894, 0.2436, 0.7656], ["Sr", 0.3473, 0.0634, 0.6609], ["O", 0.3509, 0.868, 0.6832], ["O", 0.5178, 0.8649, 0.7958], ["O", 0.5491, 0.5619, 0.8421], ["Sr", 0.7052, 0.0138, 0.6682], ["Sr", 0.37, 0.9948, 0.8691], ["O", 0.522, 0.7528, 0.7336], ["O", 0.1136, 0.1717, 0.8154], ["O", 0.3014, 0.6534, 0.5773], ["Sr", 0.5018, 0.4431, 0.6629], ["Sr", 0.6379, 0.094, 0.9361], ["O", 0.5743, 0.2444, 0.9126], ["O", 0.2485, 0.1876, 0.686], ["Sr", 0.8396, 0.8488, 0.9353], ["O", 0.4218, 0.9076, 0.9112], ["O", 0.2362, 0.1798, 0.7377], ["Sr", 0.8755, 0.1269, 0.5951], ["O", 0.786, 0.8565, 0.6809], ["O", 0.4494, 0.5024, 0.9644], ["Si", 0.9304, 0.7008, 0.8919], ["Si", 0.8156, 0.7454, 0.6648], ["Sr", 0.2028, 0.0791, 0.5991], ["O", 0.7906, 0.2847, 0.5663], ["O", 0.7452, 0.5997, 0.6816], ["O", 0.933, 0.3847, 0.9043], ["Sr", 0.445, 0.7161, 0.9473], ["O", 0.9027, 0.8302, 0.8877], ["O", 0.7846, 0.5752, 0.9064], ["Sr", 0.136, 0.5632, 0.8813], ["Sr", 0.2241, 0.6883, 0.6488], ["Sr", 0.9967, 0.7615, 0.6154], ["O", 0.0081, 0.5564, 0.623], ["O", 0.8317, 0.6521, 0.9624], ["O", 0.0634, 0.7366, 0.9113], ["Sr", 0.2606, 0.9504, 0.9376], ["Sr", 0.0015, 0.002, 0.709], ["Si", 0.4466, 0.2543, 0.8981], ["O", 0.1674, 0.6402, 0.7326], ["O", 0.5177, 0.2946, 0.8001], ["O", 0.3619, 0.18, 0.9627], ["O", 0.4633, 0.3882, 0.713], ["Sr", 0.3115, 0.4666, 0.6041], ["O", 0.1056, 0.3149, 0.577], ["O", 0.3471, 0.2834, 0.624], ["O", 0.9842, 0.8077, 0.6622], ["Sr", 0.9472, 0.5219, 0.9399], ["Sr", 0.2934, 0.9292, 0.7306], ["O", 0.4771, 0.8444, 0.865], ["O", 0.4434, 0.9411, 0.9647], ["Sr", 0.7256, 0.5577, 0.8136], ["O", 0.2343, 0.9661, 0.8346], ["O", 0.2146, 0.3746, 0.7099], ["O", 0.0471, 0.8426, 0.7256], ["O", 0.4081, 0.1439, 0.574], ["Sr", 0.7083, 0.8138, 0.7843], ["Sr", 0.2433, 0.2669, 0.9393], ["O", 0.9653, 0.9726, 0.5796], ["Sr", 0.6352, 0.2872, 0.709], ["Sr", 0.6936, 0.683, 0.7253], ["Sr", 0.8542, 0.3732, 0.6529], ["Sr", 0.7609, 0.3799, 0.8783], ["O", 0.3723, 0.6474, 0.9016], ["O", 0.0356, 0.0305, 0.9606], ["O", 0.1723, 0.5598, 0.8372], ["O", 0.7473, 0.7092, 0.6357], ["Sr", 0.702, 0.0324, 0.7415], ["Sr", 0.1333, 0.3254, 0.6641], ["Sr", 0.9985, 0.3779, 0.7263], ["O", 0.6514, 0.906, 0.5757], ["O", 0.8871, 0.1796, 0.6389], ["O", 0.7335, 0.3191, 0.9649], ["Sr", 0.5576, 0.3312, 0.6036], ["O", 0.8546, 0.9291, 0.7481], ["O", 0.153, 0.8177, 0.575], ["O", 0.677, 0.8641, 0.9642], ["O", 0.0666, 0.4956, 0.6777], ["O", 0.2135, 0.8555, 0.7765], ["O", 0.3406, 0.5441, 0.6499], ["O", 0.2937, 0.1196, 0.905], ["O", 0.9106, 0.5126, 0.7987], ["Sr", 0.0702, 0.3648, 0.8021], ["O", 0.4464, 0.3933, 0.9086], ["O", 0.9084, 0.8169, 0.8072], ["O", 0.8329, 0.6208, 0.5768], ["O", 0.5914, 0.2752, 0.6541], ["O", 0.2604, 0.9192, 0.6241], ["Sr", 0.0208, 0.9683, 0.8424], ["Sr", 0.09, 0.715, 0.8209], ["Sr", 0.3841, 0.8986, 0.5895], ["Sr", 0.4253, 0.0283, 0.7954], ["Sr", 0.698, 0.7273, 0.5928], ["Sr", 0.3341, 0.6439, 0.7024], ["O", 0.8315, 0.4702, 0.7299], ["Sr", 0.0728, 0.0182, 0.7759], ["Sr", 0.4385, 0.3977, 0.7663], ["O", 0.6243, 0.8465, 0.9092], ["Sr", 0.9962, 0.6515, 0.6986], ["Sr", 0.9745, 0.6725, 0.7607], ["O", 0.1611, 0.5561, 0.9741], ["O", 0.6755, 0.5906, 0.769], ["O", 0.5086, 0.4995, 0.5788], ["Si", 0.2925, 0.2823, 0.7126], ["Sr", 0.612, 0.4343, 0.9443], ["O", 0.4829, 0.2559, 0.8677], ["Sr", 0.7328, 0.3321, 0.7716], ["Sr", 0.3642, 0.306, 0.8305], ["O", 0.7884, 0.1758, 0.7005], ["Sr", 0.0269, 0.5304, 0.5813]]}, "structure_after_r2scan": {"lattice_angstrom": [[9.567, 5.524, 0.0], [-9.567, 5.524, 0.0], [0.0, 0.0, 51.937]], "sites_fractional": [["Ga", 0.999, 0.4981, 0.5276], ["Ga", 0.1567, 0.8289, 0.5408], ["Ga", 0.9934, 0.9946, 0.5444], ["Ga", 0.16, 0.3272, 0.5432], ["Ga", 0.3273, 0.6577, 0.5426], ["Ga", 0.3495, 0.1661, 0.542], ["Ga", 0.5034, 0.5013, 0.5434], ["Ga", 0.6644, 0.8521, 0.5424], ["Ga", 0.4931, 0.9955, 0.5319], ["Ga", 0.6811, 0.327, 0.541], ["Ga", 0.8339, 0.6629, 0.543], ["Ga", 0.827, 0.1812, 0.5391], ["N", 0.1674, 0.6668, 0.5268], ["N", 0.3252, 0.9933, 0.5265], ["N", 0.1716, 0.1628, 0.5314], ["N", 0.3312, 0.4933, 0.5295], ["N", 0.4908, 0.826, 0.5274], ["N", 0.5131, 0.3376, 0.5296], ["N", 0.6684, 0.6768, 0.5308], ["N", 0.8361, 0.0131, 0.5293], ["N", 0.6573, 0.1594, 0.5245], ["N", 0.8309, 0.4989, 0.5262], ["N", 0.9929, 0.8316, 0.5283], ["N", 0.001, 0.331, 0.5256], ["Ga", 0.1718, 0.6717, 0.4893], ["Ga", 0.3301, 0.9998, 0.4893], ["Ga", 0.1669, 0.1653, 0.4925], ["Ga", 0.3331, 0.4983, 0.4918], ["Ga", 0.4995, 0.8299, 0.4898], ["Ga", 0.5016, 0.3346, 0.4916], ["Ga", 0.6668, 0.6682, 0.4924], ["Ga", 0.8344, 0.0011, 0.4915], ["Ga", 0.6671, 0.1675, 0.4881], ["Ga", 0.8286, 0.5007, 0.4889], ["Ga", 0.9981, 0.8333, 0.4912], ["Ga", 0.0011, 0.3292, 0.4886], ["N", 0.0, 0.5, 0.4779], ["N", 0.1667, 0.8333, 0.4779], ["N", 0.0, 0.0, 0.4779], ["N", 0.1667, 0.3333, 0.4779], ["N", 0.3333, 0.6667, 0.4779], ["N", 0.3333, 0.1667, 0.4779], ["N", 0.5, 0.5, 0.4779], ["N", 0.6667, 0.8333, 0.4779], ["N", 0.5, 0.0, 0.4779], ["N", 0.6667, 0.3333, 0.4779], ["N", 0.8333, 0.6667, 0.4779], ["N", 0.8333, 0.1667, 0.4779], ["Ga", 0.0, 0.5, 0.4402], ["Ga", 0.1667, 0.8333, 0.4402], ["Ga", 0.0, 0.0, 0.4402], ["Ga", 0.1667, 0.3333, 0.4402], ["Ga", 0.3333, 0.6667, 0.4402], ["Ga", 0.3333, 0.1667, 0.4402], ["Ga", 0.5, 0.5, 0.4402], ["Ga", 0.6667, 0.8333, 0.4402], ["Ga", 0.5, 0.0, 0.4402], ["Ga", 0.6667, 0.3333, 0.4402], ["Ga", 0.8333, 0.6667, 0.4402], ["Ga", 0.8333, 0.1667, 0.4402], ["N", 0.1667, 0.6667, 0.4279], ["N", 0.3333, 1.0, 0.4279], ["N", 0.1667, 0.1667, 0.4279], ["N", 0.3333, 0.5, 0.4279], ["N", 0.5, 0.8333, 0.4279], ["N", 0.5, 0.3333, 0.4279], ["N", 0.6667, 0.6667, 0.4279], ["N", 0.8333, 1.0, 0.4279], ["N", 0.6667, 0.1667, 0.4279], ["N", 0.8333, 0.5, 0.4279], ["N", 0.0, 0.8333, 0.4279], ["N", 1.0, 0.3333, 0.4279], ["Ga", 0.1667, 0.6667, 0.3902], ["Ga", 0.3333, 1.0, 0.3902], ["Ga", 0.1667, 0.1667, 0.3902], ["Ga", 0.3333, 0.5, 0.3902], ["Ga", 0.5, 0.8333, 0.3902], ["Ga", 0.5, 0.3333, 0.3902], ["Ga", 0.6667, 0.6667, 0.3902], ["Ga", 0.8333, 1.0, 0.3902], ["Ga", 0.6667, 0.1667, 0.3902], ["Ga", 0.8333, 0.5, 0.3902], ["Ga", 0.0, 0.8333, 0.3902], ["Ga", 1.0, 0.3333, 0.3902], ["N", 0.0, 0.5, 0.3779], ["N", 0.1667, 0.8333, 0.3779], ["N", 0.0, 0.0, 0.3779], ["N", 0.1667, 0.3333, 0.3779], ["N", 0.3333, 0.6667, 0.3779], ["N", 0.3333, 0.1667, 0.3779], ["N", 0.5, 0.5, 0.3779], ["N", 0.6667, 0.8333, 0.3779], ["N", 0.5, 0.0, 0.3779], ["N", 0.6667, 0.3333, 0.3779], ["N", 0.8333, 0.6667, 0.3779], ["N", 0.8333, 0.1667, 0.3779], ["Ga", 0.0, 0.5, 0.3402], ["Ga", 0.1667, 0.8333, 0.3402], ["Ga", 0.0, 0.0, 0.3402], ["Ga", 0.1667, 0.3333, 0.3402], ["Ga", 0.3333, 0.6667, 0.3402], ["Ga", 0.3333, 0.1667, 0.3402], ["Ga", 0.5, 0.5, 0.3402], ["Ga", 0.6667, 0.8333, 0.3402], ["Ga", 0.5, 0.0, 0.3402], ["Ga", 0.6667, 0.3333, 0.3402], ["Ga", 0.8333, 0.6667, 0.3402], ["Ga", 0.8333, 0.1667, 0.3402], ["N", 0.1667, 0.6667, 0.3279], ["N", 0.3333, 1.0, 0.3279], ["N", 0.1667, 0.1667, 0.3279], ["N", 0.3333, 0.5, 0.3279], ["N", 0.5, 0.8333, 0.3279], ["N", 0.5, 0.3333, 0.3279], ["N", 0.6667, 0.6667, 0.3279], ["N", 0.8333, 1.0, 0.3279], ["N", 0.6667, 0.1667, 0.3279], ["N", 0.8333, 0.5, 0.3279], ["N", 0.0, 0.8333, 0.3279], ["N", 1.0, 0.3333, 0.3279], ["H", 0.3333, 1.0, 0.3082], ["H", 0.1667, 0.1667, 0.3082], ["H", 0.3333, 0.5, 0.3082], ["H", 0.5, 0.8333, 0.3082], ["H", 0.6667, 0.6667, 0.3082], ["H", 0.6667, 0.1667, 0.3082], ["H", 0.8333, 0.5, 0.3082], ["H", 0.0, 0.8333, 0.3082], ["H", 1.0, 0.3333, 0.3082], ["Ga", 0.0174, 0.5085, 0.0006], ["Ga", 0.1664, 0.8416, 0.0074], ["Ga", 0.007, 0.0108, 0.9954], ["Ga", 0.1683, 0.3339, 0.0055], ["Ga", 0.3099, 0.6532, 0.0014], ["Ga", 0.3457, 0.1743, 0.9967], ["Ga", 0.4977, 0.5035, 0.998], ["Ga", 0.6686, 0.8337, 0.9985], ["Ga", 0.489, 0.9849, 0.9974], ["Ga", 0.6822, 0.3318, 0.9979], ["Ga", 0.8339, 0.6657, 0.9973], ["Ga", 0.8287, 0.1625, 0.0052], ["N", 0.1649, 0.677, 0.0161], ["N", 0.3365, 0.0061, 0.0124], ["N", 0.1745, 0.1698, 0.0116], ["N", 0.3312, 0.5001, 0.0138], ["N", 0.4906, 0.8203, 0.0113], ["N", 0.5129, 0.3402, 0.0104], ["N", 0.6679, 0.6666, 0.0115], ["N", 0.8388, 0.0015, 0.0122], ["N", 0.6584, 0.1552, 0.0121], ["N", 0.8449, 0.5029, 0.0116], ["N", 0.9976, 0.8401, 0.0111], ["N", 0.9983, 0.3315, 0.0125], ["Ga", 0.1669, 0.6672, 0.0524], ["Ga", 0.3364, 0.0033, 0.0502], ["Ga", 0.1678, 0.1647, 0.0496], ["Ga", 0.3356, 0.5015, 0.051], ["Ga", 0.4993, 0.8319, 0.0489], ["Ga", 0.5023, 0.3349, 0.0483], ["Ga", 0.6665, 0.6663, 0.0489], ["Ga", 0.8341, 0.9982, 0.0498], ["Ga", 0.6635, 0.1654, 0.05], ["Ga", 0.8343, 0.501, 0.049], ["Ga", 0.9965, 0.8336, 0.0496], ["Ga", 0.9995, 0.3338, 0.0512], ["N", 0.0, 0.5, 0.0623], ["N", 0.1667, 0.8333, 0.0623], ["N", 0.0, 0.0, 0.0623], ["N", 0.1667, 0.3333, 0.0623], ["N", 0.3333, 0.6667, 0.0623], ["N", 0.3333, 0.1667, 0.0623], ["N", 0.5, 0.5, 0.0623], ["N", 0.6667, 0.8333, 0.0623], ["N", 0.5, 0.0, 0.0623], ["N", 0.6667, 0.3333, 0.0623], ["N", 0.8333, 0.6667, 0.0623], ["N", 0.8333, 0.1667, 0.0623], ["Ga", 0.0, 0.5, 0.1], ["Ga", 0.1667, 0.8333, 0.1], ["Ga", 0.0, 0.0, 0.1], ["Ga", 0.1667, 0.3333, 0.1], ["Ga", 0.3333, 0.6667, 0.1], ["Ga", 0.3333, 0.1667, 0.1], ["Ga", 0.5, 0.5, 0.1], ["Ga", 0.6667, 0.8333, 0.1], ["Ga", 0.5, 0.0, 0.1], ["Ga", 0.6667, 0.3333, 0.1], ["Ga", 0.8333, 0.6667, 0.1], ["Ga", 0.8333, 0.1667, 0.1], ["N", 0.1667, 0.6667, 0.1123], ["N", 0.3333, 1.0, 0.1123], ["N", 0.1667, 0.1667, 0.1123], ["N", 0.3333, 0.5, 0.1123], ["N", 0.5, 0.8333, 0.1123], ["N", 0.5, 0.3333, 0.1123], ["N", 0.6667, 0.6667, 0.1123], ["N", 0.8333, 1.0, 0.1123], ["N", 0.6667, 0.1667, 0.1123], ["N", 0.8333, 0.5, 0.1123], ["N", 0.0, 0.8333, 0.1123], ["N", 1.0, 0.3333, 0.1123], ["Ga", 0.1667, 0.6667, 0.15], ["Ga", 0.3333, 1.0, 0.15], ["Ga", 0.1667, 0.1667, 0.15], ["Ga", 0.3333, 0.5, 0.15], ["Ga", 0.5, 0.8333, 0.15], ["Ga", 0.5, 0.3333, 0.15], ["Ga", 0.6667, 0.6667, 0.15], ["Ga", 0.8333, 1.0, 0.15], ["Ga", 0.6667, 0.1667, 0.15], ["Ga", 0.8333, 0.5, 0.15], ["Ga", 0.0, 0.8333, 0.15], ["Ga", 1.0, 0.3333, 0.15], ["N", 0.0, 0.5, 0.1623], ["N", 0.1667, 0.8333, 0.1623], ["N", 0.0, 0.0, 0.1623], ["N", 0.1667, 0.3333, 0.1623], ["N", 0.3333, 0.6667, 0.1623], ["N", 0.3333, 0.1667, 0.1623], ["N", 0.5, 0.5, 0.1623], ["N", 0.6667, 0.8333, 0.1623], ["N", 0.5, 0.0, 0.1623], ["N", 0.6667, 0.3333, 0.1623], ["N", 0.8333, 0.6667, 0.1623], ["N", 0.8333, 0.1667, 0.1623], ["Ga", 0.0, 0.5, 0.2], ["Ga", 0.1667, 0.8333, 0.2], ["Ga", 0.0, 0.0, 0.2], ["Ga", 0.1667, 0.3333, 0.2], ["Ga", 0.3333, 0.6667, 0.2], ["Ga", 0.3333, 0.1667, 0.2], ["Ga", 0.5, 0.5, 0.2], ["Ga", 0.6667, 0.8333, 0.2], ["Ga", 0.5, 0.0, 0.2], ["Ga", 0.6667, 0.3333, 0.2], ["Ga", 0.8333, 0.6667, 0.2], ["Ga", 0.8333, 0.1667, 0.2], ["N", 0.1667, 0.6667, 0.2123], ["N", 0.3333, 1.0, 0.2123], ["N", 0.1667, 0.1667, 0.2123], ["N", 0.3333, 0.5, 0.2123], ["N", 0.5, 0.8333, 0.2123], ["N", 0.5, 0.3333, 0.2123], ["N", 0.6667, 0.6667, 0.2123], ["N", 0.8333, 1.0, 0.2123], ["N", 0.6667, 0.1667, 0.2123], ["N", 0.8333, 0.5, 0.2123], ["N", 0.0, 0.8333, 0.2123], ["N", 1.0, 0.3333, 0.2123], ["H", 0.3333, 1.0, 0.232], ["H", 0.1667, 0.1667, 0.232], ["H", 0.3333, 0.5, 0.232], ["H", 0.5, 0.8333, 0.232], ["H", 0.6667, 0.6667, 0.232], ["H", 0.6667, 0.1667, 0.232], ["H", 0.8333, 0.5, 0.232], ["H", 0.0, 0.8333, 0.232], ["H", 1.0, 0.3333, 0.232], ["Sr", 0.4325, 0.6861, 0.8264], ["O", 0.9639, 0.6454, 0.866], ["O", 0.5415, 0.1325, 0.747], ["Sr", 0.353, 0.7117, 0.7654], ["Si", 0.5008, 0.8325, 0.8944], ["Sr", 0.6096, 0.6333, 0.883], ["O", 0.3316, 0.5125, 0.7888], ["O", 0.9036, 0.2536, 0.7661], ["Sr", 0.3627, 0.0687, 0.6602], ["O", 0.3978, 0.8828, 0.6785], ["O", 0.5319, 0.8822, 0.7945], ["O", 0.558, 0.5707, 0.8412], ["Sr", 0.6823, 0.0017, 0.6713], ["Sr", 0.4165, 0.0222, 0.8648], ["O", 0.5317, 0.7717, 0.7324], ["O", 0.1317, 0.1877, 0.8154], ["O", 0.3017, 0.6525, 0.5771], ["Sr", 0.5026, 0.4454, 0.6633], ["Sr", 0.6493, 0.1003, 0.9352], ["O", 0.5907, 0.2569, 0.9127], ["O", 0.2686, 0.1951, 0.6863], ["Sr", 0.8493, 0.8594, 0.9349], ["O", 0.4432, 0.9284, 0.9081], ["O", 0.2463, 0.1865, 0.7382], ["Sr", 0.8739, 0.1263, 0.5962], ["O", 0.7861, 0.8566, 0.6813], ["O", 0.4549, 0.5041, 0.9642], ["Si", 0.9463, 0.7145, 0.8926], ["Si", 0.813, 0.7431, 0.6655], ["Sr", 0.2022, 0.0755, 0.5998], ["O", 0.7923, 0.285, 0.5663], ["O", 0.7427, 0.5984, 0.6826], ["O", 0.9535, 0.4, 0.9043], ["Sr", 0.4564, 0.7197, 0.9463], ["O", 0.9223, 0.8461, 0.8886], ["O", 0.7992, 0.5881, 0.9067], ["Sr", 0.1549, 0.5836, 0.8806], ["Sr", 0.226, 0.6862, 0.6494], ["Sr", 0.9941, 0.7563, 0.6166], ["O", 0.0085, 0.5528, 0.6235], ["O", 0.8392, 0.659, 0.9629], ["O", 0.0766, 0.7463, 0.9125], ["Sr", 0.2773, 0.9589, 0.9336], ["Sr", 0.0077, 0.0102, 0.7087], ["Si", 0.4673, 0.2698, 0.897], ["O", 0.1838, 0.6598, 0.7302], ["O", 0.5357, 0.3127, 0.7996], ["O", 0.359, 0.1767, 0.9624], ["O", 0.4684, 0.4048, 0.7141], ["Sr", 0.3109, 0.4644, 0.6045], ["O", 0.1031, 0.3172, 0.5766], ["O", 0.3434, 0.2816, 0.6232], ["O", 0.9809, 0.8024, 0.6622], ["Sr", 0.9614, 0.5303, 0.9395], ["Sr", 0.295, 0.9345, 0.7306], ["O", 0.5163, 0.8622, 0.864], ["O", 0.4485, 0.9414, 0.9639], ["Sr", 0.7389, 0.5725, 0.8133], ["O", 0.2582, 0.9846, 0.8344], ["O", 0.2111, 0.3698, 0.7093], ["O", 0.0514, 0.8479, 0.7243], ["O", 0.4098, 0.1409, 0.5738], ["Sr", 0.7289, 0.8367, 0.7853], ["Sr", 0.2539, 0.2717, 0.9369], ["O", 0.9643, 0.9721, 0.5793], ["Sr", 0.6387, 0.2998, 0.7113], ["Sr", 0.7004, 0.6988, 0.7255], ["Sr", 0.8499, 0.3646, 0.6544], ["Sr", 0.7822, 0.3964, 0.8778], ["O", 0.3914, 0.6659, 0.9007], ["O", 0.0322, 0.049, 0.9614], ["O", 0.1909, 0.5812, 0.8371], ["O", 0.742, 0.7028, 0.6364], ["Sr", 0.7051, 0.0413, 0.7417], ["Sr", 0.1327, 0.3249, 0.6642], ["Sr", 0.0061, 0.387, 0.7263], ["O", 0.65, 0.9056, 0.5755], ["O", 0.8828, 0.1748, 0.6396], ["O", 0.7431, 0.3236, 0.9655], ["Sr", 0.5595, 0.3328, 0.6046], ["O", 0.8664, 0.9443, 0.748], ["O", 0.1532, 0.8164, 0.5751], ["O", 0.6826, 0.866, 0.9647], ["O", 0.0697, 0.4982, 0.6779], ["O", 0.2215, 0.8685, 0.7756], ["O", 0.3379, 0.5408, 0.6493], ["O", 0.3126, 0.1354, 0.9026], ["O", 0.9248, 0.5279, 0.7988], ["Sr", 0.0866, 0.3803, 0.8025], ["O", 0.4633, 0.4066, 0.9081], ["O", 0.9281, 0.8335, 0.8074], ["O", 0.8317, 0.6193, 0.5768], ["O", 0.5933, 0.2822, 0.6503], ["O", 0.2563, 0.9171, 0.6245], ["Sr", 0.0438, 0.986, 0.8428], ["Sr", 0.107, 0.7339, 0.8201], ["Sr", 0.3824, 0.8949, 0.5908], ["Sr", 0.4377, 0.0453, 0.7927], ["Sr", 0.6979, 0.7274, 0.5936], ["Sr", 0.3467, 0.6497, 0.7018], ["O", 0.8396, 0.4771, 0.7318], ["Sr", 0.0866, 0.0387, 0.7759], ["Sr", 0.4529, 0.4153, 0.7662], ["O", 0.6421, 0.8632, 0.9106], ["Sr", 0.9934, 0.6501, 0.699], ["Sr", 0.9766, 0.6887, 0.7612], ["O", 0.1617, 0.5523, 0.9742], ["O", 0.6892, 0.6133, 0.7697], ["O", 0.5087, 0.5011, 0.5784], ["Si", 0.3002, 0.2887, 0.713], ["Sr", 0.6273, 0.4469, 0.9435], ["O", 0.5146, 0.2807, 0.8671], ["Sr", 0.7486, 0.342, 0.7732], ["Sr", 0.3812, 0.3182, 0.8304], ["O", 0.7817, 0.1873, 0.7004], ["Sr", 0.0274, 0.5262, 0.5823]]}, "definitions": "The barrier for holes is the channel's valence edge less the insulator's, and that for electrons is the insulator's conduction edge less the channel's. By our own rule, the glass's valence edge passes over one filled level for every 20 anions, which in oxides usually puts it 0.2 to 0.7 eV under the highest, and with nitrogen can put it further. Its conduction edge passes over up to as many empty levels that are spread over fewer than ten atoms.", "run_times": ["r²SCAN and HSE06 on the channel's crystal (4 atoms): 11 s on 16 vCPUs (Intel Xeon).", "melt, quench and vibrations of the glass with PET-MAD, 6 runs (103 atoms): 1,619 to 1,664 s each on 4 vCPUs (AMD EPYC).", "r²SCAN relaxation of the glass in the DFT code, 6 runs (103 atoms): 164 to 720 s each on 16 vCPUs (AMD EPYC, Intel Xeon).", "levels of the glass in the DFT code, once with HSE06 and twice with dielectric-dependent PBE0, 6 runs (103 atoms): 266 to 634 s each on 16 vCPUs (AMD EPYC, Intel Xeon).", "melt and quench of the insulator on the channel with PET-MAD, 10 runs (284 atoms): 746 to 1,723 s each on 16 vCPUs (AMD EPYC, Intel Xeon).", "r²SCAN relaxation of the stack in the DFT code, 10 runs (374 atoms): 569 to 1,271 s each on 16 vCPUs (AMD EPYC, Intel Xeon)."]}